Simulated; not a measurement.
{"formula": "As2Te2Se", "space_group": "R-3m", "property": "Seebeck coefficient against doping and temperature", "of": {"carriers": "holes"}, "method": {"name": "Boltzmann equation at a constant relaxation time, on r²SCAN's bands with spin–orbit coupling and without rVV10", "program": "The DFT code and BoltzTraP2 26.3.1", "known_error": "In our tests on 18 doped crystals with gaps under 1 eV in r²SCAN, it missed 76 measured coefficients by 24 μV/K in the median, and nine in ten by under 100. Our checks add no k-points between the lines that a note describes, so a value can occasionally be off by several times what they show, above all where many bands cross near an edge, as in a supercell."}, "notes": ["The undoped values hang on the gap, and the coefficient above all on the assumption that electrons and holes have the same relaxation time. At 300 K they hold only for a perfect crystal, since a real one's defects can outnumber so few carriers.", "Each mass is that of one parabolic band with as many holes and the same conductivity or Seebeck coefficient. Those are of the holes alone, and count the undoped crystal's own among them.", "The values without an axis are for grains of all orientations side by side.", "While one sign of carrier conducts, the coefficient depends on how the relaxation time changes with energy, and not on its length. The second set of values has scattering in proportion to the density of states, which in doped crystals missed measurements by more, nearly always falling short, and sometimes had the wrong sign.", "Doping only moves the Fermi level in the static crystal's bands, which is crude at 10²¹ per cm³. Phonon drag and polarons are left out, and whether the crystal can be so doped or so heated isn't calculated.", "The remaining notes are on the crystal's structure and ground state.", "Without spin–orbit coupling, a narrow gap in r²SCAN+rVV10 of a compound of Sb, Te, Hg or Tl can be too wide as well as too narrow.", "With spin–orbit coupling a gap in r²SCAN+rVV10 is usually too narrow, so it needn't be nearer the real one than the gap without."], "caution": "Some of these results are doubtful; see the notes after them.", "values": {"net_doping_per_cm3": [1e+18, 1e+19, 1e+20, 1e+21], "seebeck_coefficient_microvolt_per_K": {"300 K": [525, 330, 160, 60], "600 K": [324, 440, 257, 108], "900 K": [-40, 230, 314, 148]}, "seebeck_coefficient_with_scattering_by_density_of_states_microvolt_per_K": {"300 K": [449, 254, 87, 13], "600 K": [-287, 287, 172, 51], "900 K": [-220, -171, 191, 86]}, "seebeck_coefficient_by_axis_microvolt_per_K": {"a": {"300 K": [526, 331, 162, 66], "600 K": [262, 446, 265, 117], "900 K": [-82, 195, 321, 156]}, "c": {"300 K": [523, 327, 153, 42], "600 K": [522, 428, 239, 83], "900 K": [179, 354, 292, 123]}}, "conductivity_over_relaxation_time_1e18_per_ohm_m_s": {"300 K": [0.095, 0.94, 8.5, 58], "600 K": [0.12, 0.74, 7.0, 54], "900 K": [0.92, 1.0, 6.0, 50]}, "conductivity_over_relaxation_time_by_axis_1e18_per_ohm_m_s": {"a": {"300 K": [0.097, 0.96, 8.7, 64], "600 K": [0.14, 0.78, 7.5, 61], "900 K": [1.2, 1.2, 6.6, 58]}, "c": {"300 K": [0.09, 0.89, 8.0, 45], "600 K": [0.085, 0.65, 6.0, 39], "900 K": [0.45, 0.69, 4.7, 34]}}, "undoped_seebeck_coefficient_microvolt_per_K": {"300 K": -230, "600 K": -97, "900 K": -74}, "undoped_seebeck_coefficient_with_scattering_by_density_of_states_microvolt_per_K": {"300 K": -698, "600 K": -336, "900 K": -220}, "undoped_seebeck_coefficient_by_axis_microvolt_per_K": {"a": {"300 K": -350, "600 K": -166, "900 K": -115}, "c": {"300 K": 502, "600 K": 307, "900 K": 144}}, "undoped_conductivity_over_relaxation_time_1e18_per_ohm_m_s": {"300 K": 0.00049, "600 K": 0.11, "900 K": 0.94}, "undoped_conductivity_over_relaxation_time_by_axis_1e18_per_ohm_m_s": {"a": {"300 K": 0.00063, "600 K": 0.14, "900 K": 1.2}, "c": {"300 K": 0.00021, "600 K": 0.047, "900 K": 0.44}}, "undoped_carriers_of_each_sign_per_cm3": {"300 K": 1600000000000000.0, "600 K": 5.1e+17, "900 K": 5.7e+18}, "fermi_level_below_the_valence_band_top_eV": {"300 K": [-0.09, -0.03, 0.05, 0.19], "600 K": [-0.24, -0.13, 0.0, 0.17], "900 K": [-0.3, -0.24, -0.08, 0.15]}, "conductivity_mass_in_electron_masses": {"300 K": [0.3, 0.3, 0.33, 0.49], "600 K": [0.38, 0.39, 0.4, 0.52], "900 K": [0.46, 0.46, 0.47, 0.56]}, "seebeck_mass_in_electron_masses": {"300 K": [1.3, 1.3, 1.4, 2.0], "600 K": [1.6, 1.6, 1.7, 2.0], "900 K": [1.8, 1.8, 1.8, 2.0]}, "highest_power_factor_over_relaxation_time_1e10_W_per_m_K2_s": {"300 K": 23, "600 K": 66, "900 K": 110}, "doping_at_that_power_factor_per_cm3": {"300 K": 2e+20, "600 K": 6e+20, "900 K": 1e+21}, "seebeck_coefficient_at_that_power_factor_microvolt_per_K": {"300 K": 116, "600 K": 135, "900 K": 148}, "gap_of_these_bands_eV": 0.43}, "structure": {"cell": {"a": 3.954, "c": 29.543}, "sites": [["As", "6c", 0, 0, 0.3898], ["Te", "6c", 0, 0, 0.2221], ["Se", "3a", 0, 0, 0]], "relaxed_in": "r²SCAN+rVV10", "starting_structure": "a calculated one, made by putting other elements into a structure from the Materials Project or the Crystallography Open Database and relaxing it with the learned potential PET-OMat"}, "ground_state": {"method": "r²SCAN+rVV10", "program": "dft", "energy_above_hull_meV_per_atom": 2, "magnetic_order": "none"}, "notes_on_the_results": {"notes": ["The undoped crystal's own electrons and holes change the coefficient by 10 μV/K or more up to 10¹⁸ per cm³ at 600 K and up to 10¹⁹ at 900 K, and the second set's often at heavier doping and lower temperature too. Those values, of which some even have their sign reversed, hang on the gap, and on giving electrons and holes the same relaxation time. r²SCAN usually makes a gap too narrow. HSE06 gives these bands a gap of 0.61 eV.", "The bands have a gap of 0.43 eV, against a gap of 0.62 eV without spin–orbit coupling.", "Within 0.3 eV of their top, the valence bands have maxima at a point near k = (0, 0.18, 1.41) (6 valleys) and at Γ (one valley, 0.03 eV lower). Here k is in the reciprocal axes of the conventional cell. Valleys with a barrier of under 15 meV between them count as one. Where two bands cross, the interpolation can make the crossing look like a valley.", "The sums count the calculated bands' states within 1.2 eV of the band edges, with BoltzTraP2's limit on the Fermi function's argument (fd._FD_XMAX) set to 60. For the second set, our script finds the mean squared velocity at each energy in bins of 0.005 meV, on up to eight randomly shifted k-meshes.", "BoltzTraP2 interpolated the bands from 2,082 k-points that symmetry leaves distinct, and misses further points near the edges by about 1 meV. The crystal's lattice planes lie up to 9.8 Å apart, so each k-point near a band edge was put on a line of 16 across the zone, at right angles to those planes. As a check, the sums were repeated with lines of half as many, and with a Fourier series that is smoother from one line to the next, each time with other random shifts. That changes the given tables of Seebeck coefficients and conductivities by 1% or less, with a coefficient's size taken as at least 86 μV/K and at most 500.", "The highest power factor is sought among the dopings of 10¹⁷ to 10²¹ per cm³ that give the coefficient the carriers' own sign, and leave the Fermi level within 0.5 eV of the gap. At 900 K it is still rising at one of those limits."]}, "run_times": {"this_property": ["r²SCAN single point, 2 runs (5 atoms): 5 s (100 k-points) and 9 s (392 k-points) on 4 vCPUs.", "r²SCAN single point with band energies, 3 runs (5 atoms, 200 k-points): from 9 s (bands at 102 k-points) to 12 s (bands at 105 k-points) on 4 vCPUs (AMD EPYC), summing to 30 s.", "r²SCAN+SOC single point with band energies, 3 runs (5 atoms, 169 k-points): from 9 s (bands at 48 k-points) to 22 s (bands at 210 k-points) on 16 vCPUs (AMD EPYC), summing to 49 s.", "r²SCAN+SOC single point with band energies, 8 runs (5 atoms, 169 k-points): from 15 s (bands at 3 k-points) to 2.6 min (bands at 243 k-points) on 4 vCPUs, summing to 17 min.", "BoltzTraP2, band interpolation and Boltzmann transport (5 atoms, 6 bands, 2,082 irreducible k-points): 2.4 min on 16 vCPUs (AMD EPYC).", "BoltzTraP2, band interpolation and Boltzmann transport, 2 runs (5 atoms, 6 bands): 60 s (1,058 irreducible k-points) and 62 s (2,082 irreducible k-points) on 4 vCPUs (AMD EPYC).", "BoltzTraP2, band interpolation and search for valleys (5 atoms, 6 bands, 389 irreducible k-points): 21 s on 4 vCPUs (AMD EPYC).", "Together these used 2.2 vCPU-hours."]}}